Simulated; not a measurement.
{"formula": "Au3Sb2F18", "space_group": "P2_1/c", "property": "magnetic ordering temperature, exchange couplings and magnons", "method": {"name": "r²SCAN+rVV10 fit to collinear orders' energies, with a classical Monte Carlo", "program": "The DFT code and UppASD 6.0.2", "known_error": "On insulators in our tests, it came within a quarter of the measured ordering temperature for 8 of 17, and was mostly too high."}, "notes": ["These values belong to the calculated collinear order, which may well not be the real one, and another order would have others.", "The couplings are from the energies of collinear orders, with the relaxed crystal held. 13 runs were made, in cells of up to 92 atoms. The k-meshes have 8 to 16 points.", "The Curie–Weiss temperature is much rougher than an ordering temperature, and can have the wrong sign where couplings compete.", "A coupling's neighbours are the number of such pairs that an atom of its first site has, on average.", "With the same couplings, quantum spins S would have mean-field and Curie–Weiss temperatures (S + 1)/S times as large as these classical ones.", "An element's sites are numbered as they come in the structure.", "The values leave out spin–orbit coupling.", "The remaining notes are on the crystal's structure and ground state.", "Without a U, the gap in r²SCAN+rVV10 of a compound with moments on an open d shell can be several times too narrow.", "With spin–orbit coupling a gap in r²SCAN+rVV10 is usually too narrow, so it needn't be nearer the real one than the gap without.", "r²SCAN+rVV10 can choose the wrong magnetic order, or give one to a crystal that really has none."], "caution": "Some of these results are doubtful; see the notes after them.", "structure": {"cell": {"a": 8.92, "b": 8.259, "c": 9.892, "beta": 118.49}, "sites": [["Au", "2a", 0, 0, 0], ["Au", "4e", 0.1706, 0.1696, 0.3672], ["Sb", "4e", 0.3638, 0.6247, 0.2259], ["F", "4e", 0.0948, 0.2107, 0.6836], ["F", "4e", 0.1393, 0.5241, 0.7435], ["F", "4e", 0.1674, 0.6296, 0.2518], ["F", "4e", 0.1972, 0.1324, 0.9859], ["F", "4e", 0.225, 0.03, 0.5497], ["F", "4e", 0.2588, 0.7151, 0.5737], ["F", "4e", 0.4356, 0.0609, 0.8481], ["F", "4e", 0.4588, 0.1026, 0.3233], ["F", "4e", 0.4819, 0.728, 0.8856]], "relaxed_in": "r²SCAN+rVV10", "starting_structure": "a measured one from the Crystallography Open Database"}, "values": {"neel_temperature_K": 9.1, "mean_field_temperature_K": 22, "curie_weiss_temperature_K": -22, "model_keeps_the_order": true, "magnon_bandwidth_meV": 11, "fastest_magnon_speed_km_per_s": 8.4, "mean_spins_with_what_they_induce_μB": {"Au1": 1.0}, "chief_couplings": [{"pair": "Au1–Au1", "distance_Å": 6.44, "neighbours": 4, "spins": "opposed", "J_meV": -1.41}]}, "ground_state": {"method": "r²SCAN+rVV10", "program": "dft", "energy_above_hull_meV_per_atom": 0, "magnetic_order": "antiferromagnetic"}, "notes_on_the_results": {"notes": ["They are fitted to E = −Σ J e·e over pairs of unit vectors, so a positive J favours parallel spins. There are 4 couplings, out to 8.9 Å, which take in those of longer bonds. Of the couplings, 3 are too small to tell from none, and taken as none. The fit misses the energies by 0.02 meV per spin, where those energies span 5.6 meV per spin.", "All of one atom's couplings add up to: Au1 +5.63 meV. In such a sum each counts as positive where it favours this order. In the model, parallel spins lie 5.6 meV per spin above this order, with the structure held.", "In the model this order is stable against every small turn, so no spiral, canting or other order lies lower.", "In one direction its order has next to no stiffness, since its layers or chains are hardly coupled or since couplings cancel, and a lone layer or chain of such spins never quite orders. So the Monte Carlo's figure is only an estimate: the temperature at which the order spreads across the finite sample that was simulated, or across one of its layers. Whether and where the real crystal orders would depend on its anisotropy and on quantum fluctuations, which are left out.", "The magnons are from linear spin-wave theory without anisotropy. The long waves' speed in the slowest direction couldn't be settled.", "The remaining notes are on the crystal's structure and ground state.", "The ground state's band edges weren't searched for again with spin–orbit coupling, so its gap with that may be too wide."]}, "run_times": {"this_property": ["r²SCAN+rVV10 single point, 13 runs (spin-polarised): from 22 s (46 atoms, 16 k-points) to 91 s (92 atoms, 12 k-points) on 16 vCPUs (AMD EPYC), summing to 10 min.", "UppASD, classical Heisenberg Monte Carlo temperature scan with the model's ground state and spin waves (2 spins and 4 couplings per cell, supercells of some thousands of spins): 22 s on 16 vCPUs (Intel Xeon).", "Together these used 2.8 vCPU-hours."]}}